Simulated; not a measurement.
{"formula": "LiWPt6", "space_group": "P4/mmm", "property": "plasma frequency and Fermi velocity", "method": {"name": "r²SCAN", "program": "The DFT code and BoltzTraP2 26.3.1", "known_error": "In our tests on 28 metals, its plasma frequencies missed the measured ones by 13% in the median and were mostly too high, most of all in the magnets Fe and FeSn, at 1.7 and 2.6 times the measured."}, "notes": ["BoltzTraP2 interpolated the bands from 405 irreducible k-points. The sums over the Fermi surface are at 300 K, without spin–orbit coupling. The plasma frequency is Drude's, unscreened. All electrons are taken to have one mean free path λ, which isn't calculated. Correlations that make electrons heavier are left out."], "values": {"plasma_frequency_eV": 3.41, "rms_fermi_velocity_1e5_m_per_s": 3.53, "resistivity_times_mean_free_path_1e-16_ohm_m2": 17.0, "lowest_plasma_frequency_eV": 2.77, "highest_plasma_frequency_eV": 3.69, "resistivity_times_mean_free_path_along_best_axis_1e-16_ohm_m2": 14.9, "resistivity_times_mean_free_path_along_worst_axis_1e-16_ohm_m2": 23.8}, "structure": {"cell": {"a": 3.921, "c": 7.692}, "sites": [["Li", "1a", 0, 0, 0], ["W", "1b", 0, 0, 0.5], ["Pt", "1c", 0.5, 0.5, 0], ["Pt", "1d", 0.5, 0.5, 0.5], ["Pt", "4i", 0, 0.5, 0.2521]], "relaxed_in": "r²SCAN", "starting_structure": "a calculated one from the Alexandria database"}, "ground_state": {"method": "r²SCAN", "program": "dft", "energy_above_hull_meV_per_atom": 0, "magnetic_order": "none"}, "notes_on_the_results": {"notes": ["The plasma frequency is 3.69 eV in the ab plane and 2.77 along c, with a root mean square of 3.41. On their own k-mesh, these sums have 0.53 states per eV and atom at the Fermi level.", "The resistivity times λ is 14.9 × 10⁻¹⁶ Ω m² in the ab plane and 23.8 along c, with a harmonic mean of 17.0."]}, "run_times": {"this_property": ["r²SCAN single point with band energies, 2 runs (8 atoms, 384 k-points): 12 s (bands at 72 k-points) and 20 s (bands at 175 k-points) on 4 vCPUs (Intel Xeon).", "r²SCAN single point with band energies, 3 runs (8 atoms, 384 k-points): from 8 s (bands at 405 k-points) to 15 s (bands at 320 k-points) on 16 vCPUs (Intel Xeon), summing to 35 s.", "BoltzTraP2, band interpolation and Boltzmann transport, 3 runs (8 atoms, 8 bands): from 4 s (72 irreducible k-points) to 8 s (405 irreducible k-points) on 4 vCPUs (AMD EPYC), summing to 16 s.", "Together these used 13 vCPU-minutes."]}}